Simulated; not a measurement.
{"formula": "Li2Mg3GeSi", "space_group": "R3m", "property": "relaxed structure and formation energy", "method": {"name": "r²SCAN", "program": "dft", "known_error": "On alloys and other crystals with few anions or none in our tests, it missed measured formation enthalpies by 0.05 eV per atom and volumes by 1.5% on average. Its competing phases and elements may have used any of our builds. Put on one zero, their energies agreed within 0.13 meV per atom in nine of ten, but about one magnetic run in fifty ended in another state."}, "notes": ["A learned potential took the relaxation's first steps, and DFT finished it. No distortion of lower symmetry was looked for, except any that an order of spins or orbitals brings, so the crystal may be unstable against one.", "The hull is built from a list of measured and predicted phases of these elements, in the same method. Most of those were relaxed by a learned potential and then loosely by DFT, which in a few left the potential's cell as it was.", "A label such as Li1 counts that element's sites, in the structure's order.", "Our list of phases has no other structure of this formula, so none was compared."], "caution": "Some of these results are doubtful; see the notes after them.", "structure": {"cell": {"a": 4.494, "c": 22.138}, "sites": [["Li", "3a", 0, 0, 0], ["Li", "3a", 0, 0, 0.3774], ["Mg", "3a", 0, 0, 0.1195], ["Mg", "3a", 0, 0, 0.6167], ["Mg", "3a", 0, 0, 0.8622], ["Ge", "3a", 0, 0, 0.2453], ["Si", "3a", 0, 0, 0.7397]], "relaxed_in": "r²SCAN", "before_relaxation": {"source": "a calculated one, made by putting other elements into a structure from the Materials Project or the Crystallography Open Database and relaxing it with the learned potential PET-OMat", "space_group": "R3m", "cell": {"a": 4.51, "c": 22.173}, "sites": [["Li", "3a", 0, 0, 0], ["Li", "3a", 0, 0, 0.3779], ["Mg", "3a", 0, 0, 0.1201], ["Mg", "3a", 0, 0, 0.6162], ["Mg", "3a", 0, 0, 0.8623], ["Ge", "3a", 0, 0, 0.2463], ["Si", "3a", 0, 0, 0.7394]]}}, "values": {"formation_energy_eV_per_atom": -0.3, "energy_above_hull_meV_per_atom": 13, "cohesive_energy_eV_per_atom": 2.7, "band_gap_eV": 0.25, "gap_is_direct": false, "least_direct_gap_eV": 0.99, "density_g_per_cm3": 2.41, "volume_Å3_per_atom": 18.44, "magnetic_order": "none", "dimensions_of_bonding": 3, "is_polar": true, "nearest_neighbours_Å": {"Li–Mg": 2.65, "Li–Si": 2.67, "Mg–Si": 2.71, "Mg–Ge": 2.73}, "neighbours": {"Li1": "5 Mg (1 at 2.65, 3 at 2.82 and 1 at 3.05 Å), 3 Li at 2.77 Å, 3 Si at 3.06 Å and 3 Ge at 3.24 Å", "Li2": "3 Si at 2.67 Å, 3 Li at 2.77 Å, 1 Ge at 2.92 Å and 3 Mg at 3.09 Å", "Mg1": "4 Li (1 at 2.65 and 3 at 3.09 Å), 1 Ge at 2.79 Å, 3 Si at 2.79 Å and 3 Mg at 3.09 Å", "Mg2": "1 Si at 2.72 Å, 3 Ge at 2.73 Å, 3 Li at 2.82 Å and 3 Mg at 3.24 Å", "Mg3": "1 Si at 2.71 Å, 3 Ge at 2.82 Å, 1 Li at 3.05 Å and 6 Mg (3 at 3.09 and 3 at 3.24 Å)", "Ge": "7 Mg (3 at 2.73, 1 at 2.79 and 3 at 2.82 Å) and 4 Li (1 at 2.92 and 3 at 3.24 Å)", "Si": "6 Li (3 at 2.67 and 3 at 3.06 Å) and 5 Mg (1 at 2.71, 1 at 2.72 and 3 at 2.79 Å)"}, "lowest_mixture_of_other_formulas": [{"formula": "Li2MgGe", "space_group": "P6_3mc", "share_of_atoms": 0.571, "formation_energy_eV_per_atom": -0.395, "structure_is_from": "our own calculations"}, {"formula": "Mg2Si", "space_group": "Fm-3m", "share_of_atoms": 0.429, "formation_energy_eV_per_atom": -0.204, "structure_is_from": "the Materials Project"}], "energy_above_that_mixture_meV_per_atom": 13}, "notes_on_the_results": {"notes": ["With a gap as narrow as this crystal's, r²SCAN can put the wrong valley lowest, as it does in Ge.", "The formation energy is relative to bcc Li, hcp Mg, diamond Ge and diamond Si.", "No moments survive from a start with parallel spins.", "The band gap is indirect, from Γ to the zone-boundary point k = (0, 0.5, 1). The least direct gap lies at the zone-boundary point k = (0, 0.5, 1). Here k is in the reciprocal axes of the conventional cell.", "In r²SCAN, a gap as narrow as this crystal's is often half the real one, or less."]}, "run_times": {"relaxation_and_ground_state": ["r²SCAN single point, 2 runs (7 atoms): 9 s (64 k-points, spin-polarised) and 10 s (338 k-points) on 4 vCPUs (Intel Xeon).", "r²SCAN relaxation (7 atoms, 196 k-points, 5 steps): 18 s on 4 vCPUs (Intel Xeon).", "r²SCAN single point with band energies, 3 runs (7 atoms, 196 k-points): from 8 s (bands at 11 k-points) to 25 s (bands at 99 k-points) on 4 vCPUs (Intel Xeon), summing to 43 s.", "Together these used 5.3 vCPU-minutes."]}}